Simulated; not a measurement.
{"formula": "LiOsO3", "space_group": "R-3c", "property": "altermagnetism and spin splitting", "method": {"name": "r²SCAN", "program": "dft", "known_error": "Its classing of a given order agreed with a second analysis for all 137 antiferromagnets in our tests, and r²SCAN overstated the largest splitting by 40% in the one metal that we set against photoemission (Yang et al., arXiv:2405.12575)."}, "notes": ["In the calculated order, spins are opposed in all of the Os–Os pairs at 3.67 Å and in none at 5.10 Å. The real crystal's pattern can be another.", "The remaining notes are on the crystal's structure and ground state.", "A real form can lie above another if it is made at high pressure or temperature. DFT can also misrank two forms, as r²SCAN puts rutile above anatase, and hcp Co above bcc.", "With spin–orbit coupling a gap in r²SCAN is usually too narrow, so it needn't be nearer the real one than the gap without.", "The magnetic orders were compared without spin–orbit coupling, which is strong on Os, and can change which is lowest.", "r²SCAN can choose the wrong magnetic order, or give one to a crystal that really has none."], "caution": "The crystal's structure or ground state is in some doubt; see the notes after the results.", "values": {"is_altermagnet": true, "largest_spin_moment_within_a_sphere_μB": 1.04, "wave_type": "g", "mean_splitting_in_the_top_1_eV_of_filled_states_eV": 0.06, "mean_splitting_in_the_bottom_1_eV_of_empty_states_eV": 0.067, "largest_splitting_in_those_filled_states_eV": 0.295, "is_clearly_below_other_sorts_of_order": true, "best_other_order_less_best_altermagnet_meV_per_magnetic_atom": 116}, "structure": {"cell": {"a": 5.1, "c": 13.145}, "sites": [["Li", "6a", 0, 0, 0.25], ["Os", "6b", 0, 0, 0], ["O", "18e", 0.3744, 0, 0.25]], "relaxed_in": "r²SCAN", "starting_structure": "a calculated one from the Materials Project"}, "ground_state": {"method": "r²SCAN", "program": "dft", "energy_above_hull_meV_per_atom": 7, "magnetic_order": "antiferromagnetic"}, "notes_on_the_results": {"notes": ["It is an altermagnet, of g-wave type. No translation or inversion takes one spin's atoms to the other's, but a twofold rotation does. So the two spins' bands are split, with a sign that changes across four surfaces through Γ. Of the orders that were searched, the best that isn't an altermagnet lies 117 meV per Os higher. That compares the best order of each sort on the structure and k-points of the search's rougher runs, and so leaves out what each gains by relaxing. An order that alternates from cell to cell is no altermagnet. For each of the 3 distinct ways to double the cell, the one that is most like this order was also run, with no atom moved from this order's own relaxed structure. The lowest of those, which alternates across the (012) planes, lies 116 meV per Os higher. The energy that is given for the best other order counts the lowest of the doubled cells too.", "The splittings leave out spin–orbit coupling, and are between each band and the same band of the other spin at its k-point. A mean splitting is over a mesh of 1,009 k-points that is skewed to keep off the planes where symmetry allows no splitting. The largest splitting found in the top 1 eV of the filled states is 0.30 eV, between −0.60 and −0.31 eV from the valence top, at a point near k = (0.27, 0.18, 1.18). Bands are paired in order of energy, which understates a splitting where they cross. Here k is in the reciprocal axes of the conventional cell. Spin–orbit coupling can quench or turn the moments of Os, so the real order is unsure.", "The remaining notes are on the crystal's structure and ground state.", "The crystal lies 7 meV per atom above another structure of this formula, one from the Materials Project in space group R3c.", "Without a U, the gap in r²SCAN of a compound with moments on an open d shell can be several times too narrow."]}, "run_times": {"this_property": ["r²SCAN single point with band energies (10 atoms, 432 k-points, bands at 504 k-points, spin-polarised): 15 s on 16 vCPUs (AMD EPYC).", "r²SCAN single point, 2 runs (spin-polarised): 10 s (10 atoms, 6×6×6 k-mesh) and 20 s (20 atoms, 108 k-points) on 4 vCPUs (AMD EPYC).", "r²SCAN single point, 2 runs (20 atoms, 108 k-points, spin-polarised): 9 to 11 s each on 16 vCPUs (AMD EPYC).", "Together these used 11 vCPU-minutes."]}}